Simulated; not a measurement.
{"material": "amorphous SiO₂/largely crystalline HfO₂ with an oxide layer of 75% Sc and 25% In", "family": "dipole layers between amorphous silica and largely crystalline hafnia", "design": {"dopant": "Sc", "codopant": "In", "share": 25}, "added_cations_1e14_per_cm2": {"In": 1.81, "Sc": 5.44}, "method": "Learned potentials made this structure. NEP89 quenched the two films, and PET-MAD relaxed them, and then, with every mass set to 25 u, melted the middle of the stack at 5000 K, held it at 3200 K for 4.5 ps, cooled it to 1400 K in 9 ps and then to 100 K, and relaxed it. r²SCAN at 500 eV (PAW, Γ point, dipole correction) then relaxed it for up to 12 steps, towards 0.12 eV/Å. Atoms tagged 0 stayed where the potentials put them, and those tagged 2 moved as one body. The undoped stacks' and crystalline oxides' values were calculated beforehand in the DFT code, with the same PAW files. A threshold shift is the vacuum step of a blank, which is the same stack with a layer of HfO₂, less this stack's.", "check_against_measurements": "This method missed its check: for six elements, differences between mean shifts were 0.32 V off, where 0.25 was allowed and predicting no change gives 0.44. That supports a large change's direction, and not its size. The other quantities are unchecked. No measured shift was compared for In. Measured with Sc alone, in other stacks: −0.05 V for a whole film of its oxide, with fixed charge taken out (Adachi et al., ECS Transactions 11(4), 157, 2007).", "limits": "There is no silicon channel, gate metal or fixed charge, and the layer was put at the interface by hand. The potentials have no explicit long-range electrostatics. PET-MAD's energies favour large dipoles more than r²SCAN's do, so it probably exaggerates differences between layers. The slab's free faces can set its gap. The melt's height is fixed by an assumed volume for each oxide, which the added thickness mostly repeats.", "note": "This is one small glass. Its step scatters from glass to glass by 0.6 to 1.2 V, depending on the layer, so only the mean of many is a prediction. A state's shares are as the DFT code divides it among the atoms, and another division would give other shares.", "zero_of_the_shifts": "The blank only adds HfO₂ to HfO₂, which should shift nothing, yet its vacuum step lies 0.26 ± 0.05 V from that of the stack with no layer, for an unknown cause. So the zero of these shifts is unsure by about that much, and those from the blank were mostly more negative than the measured ones. This layer's mean shift is negative from the blank and positive from the stack with no layer, so the calculation doesn't show which way it moves a threshold.", "threshold_shift_of_all_cells_V": {"mean": -0.006, "standard_error": 0.071, "cells": 124, "mean_from_the_stack_with_no_layer": 0.261}, "r2SCAN": {"vacuum_step_hafnia_less_silica_eV": 0.307, "slab_gap_eV": 2.845, "highest_filled_state_shares": {"O": 0.94, "Si": 0.01, "Hf": 0.03, "Sc": 0.02, "In": 0.0}, "lowest_empty_state_shares": {"O": 0.54, "Si": 0.45, "Hf": 0.0, "Sc": 0.0, "In": 0.0}, "threshold_shift_V": -1.952, "largest_force_left_eV_per_angstrom": 0.11, "dopants": {"In": {"effective_coordination_number": 3.87, "oxygen_bond_angstrom": 2.064, "share_of_its_oxygens_on_Si": 0.22, "share_of_its_oxygens_on_Hf": 0.67}, "Sc": {"effective_coordination_number": 4.63, "oxygen_bond_angstrom": 2.075, "share_of_its_oxygens_on_Si": 0.35, "share_of_its_oxygens_on_Hf": 0.61}}, "Si_O_Si_bridges": 42, "oxygens_on_one_Si": 11, "O_O_bonds": 0}, "structure_from_the_learned_potentials": {"cell_angstrom": [10.5, 10.5, 29.0], "elements": "O Si Si O O Si Si O O Si O O Si O O O O O Si O O O O O O O O O Si O O Si O O O Si Si O O O Si O O O Si O O Si O O Si Si Si O Si O O O O Si O O Si Si Si O Si Si O O O O O O Hf O Hf Hf O O O O Hf Hf O Hf O O O O O O Hf Hf O O Hf Hf O O Hf O O Hf Hf O O O O Hf Hf O O Hf O O Hf O O O O O Hf O O Hf O Hf O Hf O O O O Hf O O O Hf O O O O Hf O Sc Sc Sc Sc O O O O O O Sc O O O Sc O O In In", "tags": "01110100000101101000111101010101000000001111011110100011100101011101100111221122212122111222121122112212222111121121112212121211122222121122112111111111111111111111", "positions_angstrom": [[0.079, 10.281, 7.786], [9.723, 3.416, 12.4], [8.379, 5.403, 10.865], [1.368, 3.643, 9.947], [1.404, 2.57, 7.582], [6.954, 3.393, 9.197], [5.028, 10.358, 7.15], [2.867, 2.865, 5.472], [10.083, 4.404, 7.806], [9.795, 4.608, 6.194], [2.537, 8.238, 8.554], [9.057, 3.894, 10.955], [1.362, 2.436, 5.961], [3.506, 10.343, 15.941], [5.331, 0.225, 11.266], [9.0, 10.304, 5.627], [7.168, 4.869, 9.708], [5.268, 10.115, 8.729], [1.043, 3.939, 8.382], [8.203, 4.44, 5.843], [0.569, 8.405, 10.312], [8.107, 6.012, 12.284], [3.043, 9.848, 10.414], [2.298, 9.19, 13.844], [4.459, 1.349, 6.847], [2.587, 7.758, 16.112], [0.972, 0.906, 5.57], [5.035, 8.133, 10.34], [0.024, 10.211, 6.148], [3.194, 4.286, 11.949], [4.045, 9.175, 6.617], [6.453, 1.339, 11.623], [6.815, 3.069, 7.626], [0.403, 8.743, 5.627], [2.076, 5.134, 7.987], [9.358, 0.05, 8.838], [3.682, 5.298, 8.209], [0.218, 3.483, 5.434], [10.279, 6.094, 5.744], [7.656, 1.917, 5.507], [4.232, 6.803, 10.82], [9.992, 1.806, 12.446], [9.231, 6.457, 9.927], [7.535, 6.943, 15.875], [0.621, 7.326, 6.367], [4.158, 5.587, 9.728], [7.806, 0.462, 11.884], [4.685, 9.728, 10.201], [8.841, 9.01, 9.159], [2.228, 7.192, 6.157], [3.267, 8.885, 15.159], [4.264, 2.882, 6.318], [7.805, 0.562, 6.372], [8.265, 0.832, 7.917], [9.425, 0.458, 11.768], [6.658, 2.186, 10.144], [8.856, 3.752, 13.646], [6.435, 10.212, 6.368], [4.238, 3.925, 7.575], [3.73, 5.322, 13.101], [4.31, 6.599, 7.455], [2.664, 7.337, 11.062], [3.308, 7.849, 7.166], [1.906, 3.4, 11.524], [2.16, 8.531, 10.06], [9.748, 0.771, 10.18], [7.058, 3.302, 6.055], [9.899, 7.779, 9.307], [4.737, 6.302, 12.23], [5.545, 3.432, 5.438], [0.199, 7.421, 7.952], [0.706, 4.078, 12.42], [4.463, 8.933, 17.892], [1.346, 6.276, 17.638], [4.148, 3.818, 22.04], [0.266, 3.821, 23.515], [5.774, 9.052, 19.429], [2.928, 7.442, 18.248], [5.563, 5.573, 21.558], [3.033, 5.568, 21.752], [2.707, 0.317, 23.563], [9.311, 5.654, 18.057], [6.811, 2.067, 23.141], [0.42, 5.689, 19.362], [8.285, 5.568, 21.753], [6.812, 9.066, 23.141], [7.159, 4.383, 15.284], [10.463, 6.988, 14.267], [6.916, 3.844, 19.807], [7.957, 7.316, 23.565], [5.516, 3.821, 23.513], [5.56, 2.071, 21.555], [3.393, 3.624, 17.754], [1.562, 9.066, 23.142], [6.796, 5.32, 17.788], [9.853, 2.484, 17.714], [1.562, 5.567, 23.143], [4.149, 7.318, 22.042], [7.347, 2.059, 18.011], [4.698, 4.681, 14.192], [1.562, 2.067, 23.141], [0.266, 0.321, 23.514], [6.042, 2.364, 12.743], [9.399, 3.818, 22.041], [9.398, 7.32, 22.041], [0.265, 7.322, 23.517], [0.311, 2.072, 21.557], [2.17, 4.062, 16.238], [0.92, 1.356, 14.903], [0.267, 8.917, 19.465], [5.588, 5.551, 19.428], [3.034, 9.067, 21.753], [6.863, 7.337, 19.3], [8.246, 3.885, 18.308], [7.957, 0.317, 23.564], [9.625, 3.834, 19.904], [5.93, 2.955, 14.737], [1.899, 9.386, 18.411], [2.707, 7.315, 23.565], [3.034, 2.07, 21.752], [9.593, 7.316, 19.959], [8.284, 9.068, 21.753], [8.168, 7.325, 17.723], [2.708, 3.817, 23.566], [4.383, 7.318, 19.919], [9.398, 0.319, 22.04], [9.943, 0.386, 19.759], [5.871, 2.028, 19.46], [4.344, 0.229, 19.876], [4.147, 0.319, 22.04], [5.515, 0.322, 23.514], [0.313, 5.572, 21.558], [8.284, 2.069, 21.751], [5.515, 7.321, 23.516], [3.327, 0.242, 17.964], [0.312, 9.071, 21.557], [2.012, 1.772, 18.132], [9.464, 8.943, 17.909], [6.812, 5.567, 23.142], [5.562, 9.071, 21.558], [4.156, 5.726, 17.859], [4.401, 3.794, 19.761], [7.958, 3.817, 23.565], [0.528, 2.339, 19.37], [6.998, 9.362, 17.552], [1.335, 5.937, 15.623], [1.135, 7.693, 13.025], [1.383, 0.62, 13.267], [8.687, 5.624, 14.414], [1.643, 7.309, 19.833], [4.942, 3.698, 16.41], [4.803, 8.394, 14.846], [10.138, 4.845, 15.632], [2.477, 6.18, 13.721], [4.565, 1.849, 17.936], [8.342, 0.293, 18.284], [10.362, 9.846, 12.456], [6.972, 0.232, 19.75], [1.653, 4.033, 19.232], [5.754, 5.589, 16.038], [6.366, 1.152, 15.332], [2.155, 1.873, 11.908], [0.385, 2.971, 15.886], [5.82, 9.818, 15.896]]}, "structure_after_r2SCAN": {"cell_angstrom": [10.5, 10.5, 29.0], "elements": "O Si Si O O Si Si O O Si O O Si O O O O O Si O O O O O O O O O Si O O Si O O O Si Si O O O Si O O O Si O O Si O O Si Si Si O Si O O O O Si O O Si Si Si O Si Si O O O O O O Hf O Hf Hf O O O O Hf Hf O Hf O O O O O O Hf Hf O O Hf Hf O O Hf O O Hf Hf O O O O Hf Hf O O Hf O O Hf O O O O O Hf O O Hf O Hf O Hf O O O O Hf O O O Hf O O O O Hf O Sc Sc Sc Sc O O O O O O Sc O O O Sc O O In In", "tags": "01110100000101101000111101010101000000001111011110100011100101011101100111221122212122111222121122112212222111121121112212121211122222121122112111111111111111111111", "positions_angstrom": [[0.079, 10.281, 7.786], [9.504, 3.467, 12.351], [8.245, 5.453, 10.776], [1.28, 3.657, 9.949], [1.404, 2.57, 7.582], [6.895, 3.436, 9.192], [5.028, 10.358, 7.15], [2.867, 2.865, 5.472], [10.083, 4.404, 7.806], [9.795, 4.608, 6.194], [2.537, 8.238, 8.554], [8.91, 3.935, 10.862], [1.362, 2.436, 5.961], [3.176, 10.416, 15.567], [5.204, 0.288, 11.272], [9.0, 10.304, 5.627], [7.063, 4.953, 9.604], [5.268, 10.115, 8.729], [1.043, 3.939, 8.382], [8.203, 4.44, 5.843], [0.537, 8.405, 10.31], [7.909, 6.086, 12.161], [2.987, 9.884, 10.37], [2.09, 9.188, 13.531], [4.459, 1.349, 6.847], [2.132, 7.895, 15.858], [0.972, 0.906, 5.57], [4.988, 8.173, 10.346], [0.024, 10.211, 6.148], [3.048, 4.302, 11.931], [4.045, 9.175, 6.617], [6.308, 1.425, 11.631], [6.815, 3.069, 7.626], [0.403, 8.743, 5.627], [2.076, 5.134, 7.987], [9.358, 0.05, 8.838], [3.682, 5.298, 8.209], [0.218, 3.483, 5.434], [10.279, 6.094, 5.744], [7.656, 1.917, 5.507], [4.191, 6.83, 10.793], [9.8, 1.866, 12.425], [9.205, 6.46, 9.886], [7.222, 7.038, 15.602], [0.621, 7.326, 6.367], [4.15, 5.595, 9.721], [7.66, 0.522, 11.794], [4.633, 9.765, 10.195], [8.827, 9.013, 9.132], [2.228, 7.192, 6.157], [2.952, 8.902, 14.909], [4.264, 2.882, 6.318], [7.805, 0.562, 6.372], [8.265, 0.832, 7.917], [9.272, 0.509, 11.742], [6.498, 2.271, 10.147], [8.524, 3.828, 13.508], [6.435, 10.212, 6.368], [4.238, 3.925, 7.575], [3.614, 5.359, 13.045], [4.31, 6.599, 7.455], [2.617, 7.333, 10.996], [3.308, 7.849, 7.166], [1.744, 3.427, 11.546], [2.132, 8.554, 10.041], [9.7, 0.801, 10.169], [7.058, 3.302, 6.055], [9.873, 7.78, 9.29], [4.659, 6.313, 12.197], [5.545, 3.432, 5.438], [0.199, 7.421, 7.952], [0.504, 4.107, 12.391], [4.042, 9.096, 17.562], [1.028, 6.291, 17.373], [3.625, 3.991, 21.711], [-0.257, 3.994, 23.186], [5.306, 9.242, 19.151], [2.473, 7.601, 17.981], [5.04, 5.746, 21.229], [2.511, 5.741, 21.423], [2.185, 0.49, 23.234], [8.918, 5.799, 17.684], [6.289, 2.24, 22.812], [-0.054, 5.807, 19.043], [7.762, 5.741, 21.424], [6.29, 9.239, 22.812], [7.131, 4.305, 15.599], [10.214, 7.025, 14.004], [6.427, 4.031, 19.351], [7.434, 7.489, 23.236], [4.994, 3.994, 23.184], [5.038, 2.244, 21.226], [2.977, 3.757, 17.527], [1.04, 9.238, 22.813], [6.402, 5.721, 17.582], [9.386, 2.616, 17.371], [1.04, 5.74, 22.814], [3.626, 7.491, 21.713], [6.89, 2.19, 17.69], [4.66, 4.743, 14.094], [1.039, 2.24, 22.812], [-0.256, 0.494, 23.185], [5.912, 2.441, 12.754], [8.877, 3.991, 21.712], [8.876, 7.492, 21.712], [-0.257, 7.495, 23.188], [-0.211, 2.244, 21.228], [1.91, 4.105, 15.884], [0.616, 1.303, 14.872], [-0.19, 9.094, 19.141], [5.129, 5.759, 19.142], [2.512, 9.24, 21.424], [6.404, 7.546, 19.168], [7.742, 4.071, 17.775], [7.435, 0.489, 23.234], [9.132, 3.993, 19.543], [5.834, 3.023, 14.802], [1.462, 9.531, 18.099], [2.184, 7.488, 23.236], [2.511, 2.242, 21.423], [9.073, 7.49, 19.573], [7.761, 9.241, 21.424], [7.754, 7.496, 17.58], [2.186, 3.99, 23.237], [3.868, 7.494, 19.602], [8.875, 0.492, 21.711], [9.452, 0.559, 19.435], [5.432, 2.217, 19.139], [3.822, 0.364, 19.541], [3.625, 0.491, 21.711], [4.993, 0.495, 23.184], [-0.209, 5.745, 21.229], [7.762, 2.242, 21.422], [4.993, 7.494, 23.187], [2.858, 0.389, 17.621], [-0.21, 9.244, 21.228], [1.543, 1.917, 17.835], [9.07, 9.126, 17.569], [6.29, 5.74, 22.813], [5.04, 9.244, 21.229], [3.779, 5.928, 17.511], [3.916, 3.984, 19.468], [7.436, 3.99, 23.236], [0.014, 2.504, 19.062], [6.6, 9.419, 17.346], [1.092, 5.989, 15.38], [0.884, 7.732, 12.783], [1.202, 0.627, 13.257], [8.447, 5.759, 14.328], [1.123, 7.472, 19.514], [4.716, 3.859, 16.334], [4.466, 8.301, 14.704], [9.913, 4.913, 15.378], [2.348, 6.226, 13.597], [4.093, 1.982, 17.639], [7.902, 0.46, 17.962], [10.171, 9.865, 12.402], [6.497, 0.42, 19.44], [1.19, 4.158, 18.929], [5.4, 5.786, 15.869], [6.083, 1.143, 15.217], [1.985, 1.903, 11.928], [0.086, 3.021, 15.676], [5.454, 9.808, 15.68]]}, "run_times": ["melt and quench of 2 cells with the learned potential PET-MAD, 64 runs (164 atoms): 2,433 to 5,319 s each on 4 vCPUs (AMD EPYC, Intel Xeon).", "r²SCAN relaxation, 126 runs (164 atoms): 102 to 1,076 s each on 16 vCPUs (AMD EPYC, Intel Xeon).", "HSE06 single point, 4 runs (164 atoms): 652 to 1,494 s each on 16 vCPUs (AMD EPYC, Intel Xeon)."]}